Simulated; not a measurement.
{"formula": "Li2CN2", "space_group": "I4/mmm", "property": "band gap under pressure", "method": {"name": "r²SCAN, from cells of slightly less and more volume with the shape and atoms relaxed, at 0 K", "program": "dft", "known_error": "In our tests of r²SCAN on nine mostly stiff crystals without moments, the gap's dE/d ln V was on average 1.0 eV from the measured one and its dE/dP 7 meV per GPa, though a soft crystal's error per GPa can be many times that."}, "notes": ["The remaining notes are on the crystal's structure and ground state.", "The gap in r²SCAN is typically 20 to 30% too narrow, by our tests."], "caution": "The crystal's structure or ground state is in some doubt; see the notes after the results.", "values": {"gap_slope_with_pressure_meV_per_GPa": 30.2, "gap_slope_with_log_volume_eV": -1.46, "least_direct_gap_slope_with_log_volume_eV": -1.46, "hydrostatic_bulk_modulus_GPa": 48.3}, "structure": {"cell": {"a": 3.656, "c": 8.705}, "sites": [["Li", "4d", 0, 0.5, 0.25], ["C", "2a", 0, 0, 0], ["N", "4e", 0, 0, 0.141]], "relaxed_in": "r²SCAN", "starting_structure": "a measured one from the Crystallography Open Database"}, "ground_state": {"method": "r²SCAN", "program": "dft", "energy_above_hull_meV_per_atom": 0, "band_gap_eV": 4.06, "magnetic_order": "none"}, "notes_on_the_results": {"notes": ["With 2% less and more volume (steps of 0.02 in ln V), and the shape and atoms relaxed, the pressure changes by +1.00 and −0.93 GPa, which is a bulk modulus of 48.3 GPa. Each 1% of volume changes a by 0.48% and c by 0.03%.", "The r²SCAN gap changes by +29 meV when squeezed and by −29 meV when stretched, so dE/d ln V is −1.46 eV and dE/dP is 30.2 meV per GPa.", "The gap stays direct, so the least direct gap has nearly the same slope.", "The remaining notes are on the crystal's structure and ground state.", "Learned potentials relaxed some other structures of this formula and put them higher, and DFT didn't calculate them, so one may still be lower."]}, "run_times": {"this_property": ["r²SCAN relaxation in a fixed cell, 5 runs (5 atoms, 600 k-points): from 6 s (1 step) to 8 s (4 steps) on 4 vCPUs (AMD EPYC), summing to 33 s.", "r²SCAN single point with band energies, 3 runs (5 atoms, 147 k-points): from 4 s (bands at 55 k-points) to 4 s (bands at 38 k-points) on 4 vCPUs (AMD EPYC), summing to 12 s.", "Together these used 3.0 vCPU-minutes."]}}